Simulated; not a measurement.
{"formula": "AgCd2GaS4", "space_group": "Pmn2_1", "property": "the band gap in LAK, TASK, mTASK or HLE17, semilocal stand-ins for a hybrid", "method": {"name": "a meta-GGA made for gaps, starting from the crystal as relaxed in r²SCAN", "program": "VASP 6.6.1", "settings": {"functional": "TASK"}, "run_in": "TASK", "in_general": "Each meta-GGA is self-consistent on the ground state's structure and magnetic order, without spin–orbit coupling. Against measured gaps, our mean signed errors for s–p semiconductors and for insulators over 4.5 eV were: TASK +0.1 and −0.5 eV, mTASK +0.4 and +0.5, LAK −0.2 and −2.4, HLE17 −0.3 and −1.7, and r²SCAN −0.6 and −2.5. All were low for oxides with empty d shells, and TASK averaged −0.7 in oxides and fluorides. VASP gives the levels, and our own scripts find the band edges. Any check in GPAW calls Libxc through a wrapper of our own for LAK and HLE17, and makes some of its PAW files afresh."}, "structure": {"cell": {"a": 8.178, "b": 6.926, "c": 6.631}, "sites": [["Ag", "2a", 0, 0.1596, 0], ["Cd", "4b", 0.2472, 0.3239, 0.496], ["Ga", "2a", 0, 0.8228, 0.4998], ["S", "2a", 0, 0.1338, 0.6146], ["S", "2a", 0, 0.8201, 0.1557], ["S", "4b", 0.2324, 0.6749, 0.6125]], "relaxed_in": "r²SCAN", "starting_structure": "a measured one from the Crystallography Open Database"}, "values": {"band_gap_in_TASK_in_eV": 2.59, "excess_of_the_least_direct_gap_over_the_band_gap_in_TASK_in_eV": 0}, "notes_on_the_results": {"notes": ["Band gap in TASK, by VASP, on the structure that r²SCAN gave: 2.59 eV, direct, at Γ.", "Band gap in r²SCAN itself, by our DFT code in the ground state: 1.59 eV, direct, at Γ."]}, "run_times": {"this_calculation": ["VASP, TASK ground state and band-edge search (16 atoms, 36 k-points): 11 min on 16 vCPUs (AMD EPYC)."]}}